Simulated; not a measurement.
{"formula": "Ba3Sr2Sb3", "space_group": "P6_3/mcm", "property": "a calculation that gave no result", "of": {"calculation": "magnetocrystalline anisotropy", "settings": {"functional": "r2SCAN", "self-consistent": false}}, "method": {"name": "magnetocrystalline anisotropy, for the crystal as relaxed in r²SCAN+rVV10", "program": "dft"}, "notes": ["The remaining notes are on the crystal's structure and ground state.", "r²SCAN+rVV10 can choose the wrong magnetic order, or give one to a crystal that really has none."], "caution": "The crystal's structure or ground state is in some doubt; see the notes after the results.", "structure": {"cell": {"a": 9.865, "c": 7.526}, "sites": [["Ba", "6g", 0.2546, 0, 0.25], ["Sr", "4d", "1/3", "2/3", 0], ["Sb", "6g", 0.6062, 0, 0.25]], "relaxed_in": "r²SCAN+rVV10", "starting_structure": "a calculated one, made by putting other elements into a structure from the Materials Project or the Crystallography Open Database and relaxing it with the learned potential PET-OMat"}, "ground_state": {"method": "r²SCAN+rVV10", "program": "dft", "energy_above_hull_meV_per_atom": 10, "magnetic_order": "ferromagnetic", "kind_of_order_is_decided_in_this_method": false}, "notes_on_the_results": {"notes": ["The anisotropy is not settled, since in r²SCAN the moments shrink to 0.07 μB or less, from 0.07 in the ground state.", "The remaining notes are on the crystal's structure and ground state.", "The magnetic order is undecided, since a rougher run with opposed spins, which are slight within the atomic spheres, ended near or below parallel spins and wasn't followed up.", "In r²SCAN+rVV10, a gap as narrow as this crystal's is often half the real one, or less."]}, "run_times": {"this_calculation": ["r²SCAN single point with force-theorem magnetic anisotropy, stopped by an error (16 atoms, 36 k-points, spin-polarised): 73 s on 16 vCPUs (AMD EPYC).", "r²SCAN single point (16 atoms, 36 k-points, spin-polarised): 24 s on 4 vCPUs (AMD EPYC).", "Together these used 21 vCPU-minutes."]}}